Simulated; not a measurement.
{"series": "Capture at the levels of Pd_Si in silicon", "what_changes": "the charge", "about": "These values are gathered from the members' own records, and the series may have further members that aren't given here. A pair of members is compared in the methods that have both. The methods disagree on it if two put it in opposite orders, each by more than any stated margin, and it's otherwise too close to tell if one is within that margin. Signs are counted likewise. A percentage is null where the mean size is within the margin. Agreement between methods doesn't show that they're right.", "quantities": [{"quantity": "the level above the valence band, in eV", "methods_and_checks": ["DFT, in supercells of 120 to 224 sites, with the screened hybrid HSE06, r²SCAN with 1/ε∞ of exact exchange (DD-r²SCAN), the middle-range hybrid HISS and plain r²SCAN. Each has its own band edges and its own curves, along the line between the two charges' minima. A small v is a vacancy. HSE06's levels passed their lab check, missing 55 measured ones, mostly in Si, Ge and GaN, by 0.13 eV on average (10% of the gap), while HISS's and r²SCAN's failed it. HSE06's differences within a host missed by 0.14 eV, nearly their own mean size, its only three in oxides were about 0.4 eV too shallow, and no gate oxide or silicon nitride was checked."], "members": [{"member": "(+2/+1)", "note": "It's outside the gap in r²SCAN.", "HSE06": 0.04, "DD-r²SCAN": 0.04, "HISS": 0.1, "r²SCAN": -0.07}, {"member": "(+1/0)", "note": "Its own record has further notes.", "HSE06": 0.33, "DD-r²SCAN": 0.35, "HISS": 0.48, "r²SCAN": 0.2}, {"member": "(0/-1)", "note": "Its own record has further notes.", "HSE06": 0.88, "DD-r²SCAN": 0.85, "HISS": 1.04, "r²SCAN": 0.69}], "agreement": {"margin": 0.03, "all methods": {"on_each_pair's_order": {"agree": 3, "disagree": 0}}, "DD-r²SCAN against HSE06": {"on_each_member's_sign": {"agree": 3, "disagree": 0}, "on_each_pair's_order": {"agree": 3, "disagree": 0}, "mean_difference": -0.00333, "mean_absolute_difference_as_percent_of_the_mean_size": 4.0, "mean_absolute_difference_in_changes_between_members_as_percent_of_their_mean_size": 6.0}, "HISS against HSE06": {"on_each_member's_sign": {"agree": 3, "disagree": 0}, "on_each_pair's_order": {"agree": 3, "disagree": 0}, "mean_difference": 0.123, "mean_absolute_difference_as_percent_of_the_mean_size": 29.6, "mean_absolute_difference_in_changes_between_members_as_percent_of_their_mean_size": 11.9}, "r²SCAN against HSE06": {"on_each_pair's_order": {"agree": 3, "disagree": 0}, "mean_difference": -0.143, "mean_absolute_difference_as_percent_of_the_mean_size": 34.4, "mean_absolute_difference_in_changes_between_members_as_percent_of_their_mean_size": 9.5}}}, {"quantity": "the mean of the two charges' relaxation energies, in eV", "methods_and_checks": ["DFT, in supercells of 120 to 224 sites, with the screened hybrid HSE06, r²SCAN with 1/ε∞ of exact exchange (DD-r²SCAN), the middle-range hybrid HISS and plain r²SCAN. Each has its own band edges and its own curves, along the line between the two charges' minima. A small v is a vacancy. These missed their lab check: 20 in HSE06, mostly in GaN, were too large by 0.17 eV on average (53% of their mean), as an offset and not a factor, though changes within a host were good to 28%."], "members": [{"member": "(+2/+1)", "HSE06": 0.13, "DD-r²SCAN": 0.12, "r²SCAN": 0.07}, {"member": "(+1/0)", "note": "Its own record has further notes.", "HSE06": 0.18, "DD-r²SCAN": 0.17, "HISS": 0.21, "r²SCAN": 0.14}, {"member": "(0/-1)", "note": "Its own record has further notes.", "DD-r²SCAN": 0.14, "HISS": 0.17, "r²SCAN": 0.12}]}, {"quantity": "the classical barrier to capturing an electron, in eV, where the level is in the gap and the curves give one under 2.5", "methods_and_checks": ["DFT, in supercells of 120 to 224 sites, with the screened hybrid HSE06, r²SCAN with 1/ε∞ of exact exchange (DD-r²SCAN), the middle-range hybrid HISS and plain r²SCAN. Each has its own band edges and its own curves, along the line between the two charges' minima. A small v is a vacancy. These missed their lab check: half of 16 in HSE06 were 0.12 to 2.3 eV where the measured activation energy is under 0.09, so a high one doesn't show that the real capture is slow."], "members": [{"member": "(+2/+1)", "note": "HSE06's and DD-r²SCAN's rest on an extended curve."}, {"member": "(+1/0)", "note": "Its own record has further notes. HSE06's is not found, as the level stops moving."}, {"member": "(0/-1)", "note": "Its own record has further notes. HSE06's, DD-r²SCAN's, HISS's and r²SCAN's rest on an extended curve.", "HSE06": 0.02, "DD-r²SCAN": 0.05, "HISS": 0.09, "r²SCAN": 0.0}]}, {"quantity": "the classical barrier to capturing a hole, in eV, where the level is in the gap and the curves give one under 2.5", "methods_and_checks": ["DFT, in supercells of 120 to 224 sites, with the screened hybrid HSE06, r²SCAN with 1/ε∞ of exact exchange (DD-r²SCAN), the middle-range hybrid HISS and plain r²SCAN. Each has its own band edges and its own curves, along the line between the two charges' minima. A small v is a vacancy. These missed their lab check: half of 16 in HSE06 were 0.12 to 2.3 eV where the measured activation energy is under 0.09, so a high one doesn't show that the real capture is slow."], "members": [{"member": "(+2/+1)", "HSE06": 0.02, "DD-r²SCAN": 0.02, "HISS": 0.0}, {"member": "(+1/0)", "note": "Its own record has further notes. HSE06's, DD-r²SCAN's and r²SCAN's rest on an extended curve.", "HSE06": 0.06, "DD-r²SCAN": 0.09, "r²SCAN": 0.03}, {"member": "(0/-1)", "note": "Its own record has further notes. HSE06's is not found, as the level stops moving."}]}]}